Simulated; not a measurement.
{"formula": "C6H8CdI2N4", "space_group": "C2/c", "property": "refractive index and optical absorption", "method": {"name": "r²SCAN+rVV10 by independent particles, moved to HSE06's gap, without excitons, local fields, phonons or spin–orbit coupling", "program": "dft", "known_error": "In our tests on 54 crystals with direct gaps over 1.2 eV, it missed the refractive index measured below the gap by 3% on average, while Abbe numbers were about a quarter too high, and absorption near the edge was often only half the measured."}, "notes": ["Local fields would lower the index and the absorption most for light polarised perpendicular to its chains. If p, d or f levels of I form a band edge, spin–orbit coupling mixes them, which can brighten a weak or forbidden transition, though not one that parity forbids, and can shrink the spread between polarisations.", "The onsets rest on HSE06's gap, which is too narrow in such halides, and leave out excitons, which lower a real edge and so take back part of that error. In our tests on five, that gap lay from 1.5 eV under the measured edge of absorption to 0.3 above it.", "The remaining notes are on the crystal's structure and ground state.", "The gap in r²SCAN+rVV10 is typically 20 to 30% too narrow, by our tests."], "caution": "Some of these results are doubtful; see the notes after them.", "structure": {"cell": {"a": 18.394, "b": 4.194, "c": 14.692, "beta": 94.44}, "sites": [["Cd", "4e", 0, 0.0557, 0.25], ["C", "8f", 0.1711, 0.1839, 0.1931], ["C", "8f", 0.1759, 0.0485, 0.559], ["C", "8f", 0.2169, 0.1331, 0.1227], ["N", "8f", 0.1066, 0.0433, 0.1739], ["N", "8f", 0.1108, 0.0958, 0.5922], ["H", "8f", 0.0677, 0.2232, 0.5643], ["H", "8f", 0.181, 0.3159, 0.2559], ["H", "8f", 0.1872, 0.1455, 0.4937], ["H", "8f", 0.2278, 0.2851, 0.8811], ["I", "8f", 0.0621, 0.4514, 0.8792]], "relaxed_in": "r²SCAN+rVV10", "starting_structure": "a measured one from the Crystallography Open Database"}, "values": {"refractive_index_at_long_wavelengths": 1.85, "electronic_permittivity": 3.42, "refractive_index_at_589_nm": 1.89, "refractive_index_at_589_nm_by_polarisation": {"along b": 1.85, "at 4° from a": 1.9, "nearly perpendicular to the ab plane": 1.93}, "birefringence_at_long_wavelengths": 0.068, "birefringence_at_589_nm": 0.07, "abbe_number": 27, "onset_of_direct_absorption_at_1_per_μm_eV": 5.07, "onset_above_band_gap_eV": 0.64, "onset_of_direct_absorption_at_10_per_μm_eV": 5.23, "direct_absorption_at_589_nm_per_μm": 0, "efficiency_of_an_ideal_solar_cell_0.5_μm_thick_by_direct_absorption_percent": 0.0}, "ground_state": {"method": "r²SCAN+rVV10", "program": "dft", "energy_above_hull_meV_per_atom": 221, "magnetic_order": "none"}, "notes_on_the_results": {"notes": ["Every transition is moved up by 0.57 eV, which makes the least direct gap 4.59 eV, as in HSE06. The band gap in HSE06 is 4.43 eV, and without phonons nothing is absorbed between the two.", "The transition across r²SCAN+rVV10's least direct gap, at Γ, is forbidden or nearly so: its Kane energy 2|p|²/m is under 0.01 eV. The first transition at that point whose mean Kane energy is 1 eV or more lies 0.61 eV higher.", "Direct absorption that is under 1 per μm, but can still matter in a thick piece, begins at the least direct gap of 4.59 eV.", "Some polarisation reaches 1 per μm at 4.89 eV, and at 5.21 eV all of them do, a spread of 0.32 eV. The first polarisation lies at 25° from c and the last at 3° from a, 72° apart.", "Up to 12 eV, the mean ε₂, smoothed, has peaks of 5.8 at 6.5 eV and 5.4 at 7.9 eV.", "Spin–orbit coupling, which is left out, narrows the least direct gap by 0.08 eV, and may move the onsets by as much."]}, "run_times": {"this_property": ["HSE06 single point with band energies (42 atoms, 10 k-points, bands at 6 k-points): 53 s on 16 vCPUs (AMD EPYC).", "r²SCAN+rVV10 single point with independent-particle optics, 2 runs (42 atoms, 40 k-points): 31 s (1 k-point for the optics, 71 empty bands) and 19 min (122 empty bands) on 16 vCPUs (AMD EPYC).", "Together these used 5.5 vCPU-hours."]}}